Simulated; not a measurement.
{"formula": "Gd3MgAlS7", "space_group": "P6_3", "property": "altermagnetism and spin splitting", "method": {"name": "r²SCAN", "program": "dft", "known_error": "Its classing of a given order agreed with a second analysis for all 137 antiferromagnets in our tests, and r²SCAN overstated the largest splitting by 40% in the one metal that we set against photoemission (Yang et al., arXiv:2405.12575)."}, "notes": ["These values belong to the calculated collinear order, which may well not be the real one, and another order would have others.", "A mean splitting is over a k-mesh with points where symmetry allows no splitting, which in our tests made it typically 5% too low, and can hide most of a small one.", "The remaining notes are on the crystal's structure and ground state.", "The gap in r²SCAN is typically 20 to 30% too narrow, by our tests.", "r²SCAN can choose the wrong magnetic order, or give one to a crystal that really has none."], "caution": "Some of these results are doubtful; see the notes after them.", "structure": {"cell": {"a": 9.78, "c": 6.171}, "sites": [["Gd", "6c", 0.1512, 0.38, 0], ["Mg", "2a", 0, 0, 0.3244], ["Al", "2b", "1/3", "2/3", 0.4231], ["S", "2b", "1/3", "2/3", 0.7852], ["S", "6c", 0.0946, 0.5734, 0.2696], ["S", "6c", 0.1024, 0.2413, 0.5843]], "relaxed_in": "r²SCAN", "starting_structure": "a calculated one from the Materials Project"}, "values": {"is_altermagnet": true, "largest_spin_moment_within_a_sphere_μB": 6.98, "wave_type": "d", "mean_splitting_in_the_top_1_eV_of_filled_states_eV": 0.009, "mean_splitting_in_the_bottom_1_eV_of_empty_states_eV": 0.005, "largest_splitting_in_those_filled_states_eV": 0.039, "is_clearly_below_other_sorts_of_order": false, "best_other_order_less_best_altermagnet_meV_per_magnetic_atom": 0.1}, "ground_state": {"method": "r²SCAN", "program": "dft", "energy_above_hull_meV_per_atom": 10, "magnetic_order": "antiferromagnetic", "kind_of_order_is_decided_in_this_method": false}, "notes_on_the_results": {"notes": ["In the calculated order, spins are opposed in 2/3 of the Gd–Gd pairs at 4.26 Å and in 1/3 at 4.47 Å. The real crystal's pattern can be another.", "It is an altermagnet, of d-wave type. No translation or inversion takes one spin's atoms to the other's, but a twofold screw rotation does. So the two spins' bands are split, with a sign that changes across two surfaces through Γ. Of the orders that were searched, the best that isn't an altermagnet lies within 0.5 meV per Gd of it, which is too close to rank. That compares the best order of each sort on the structure and k-points of the search's rougher runs, and so leaves out what each gains by relaxing. An order that alternates from cell to cell is no altermagnet. For each of the 7 distinct ways to double the cell, the one that is most like this order was also run, with no atom moved from this order's own relaxed structure. The lowest of those, which alternates across the (100) planes, lies within 0.5 meV per Gd of it, which is too close to rank. The energy that is given for the best other order counts the lowest of the doubled cells too.", "The splittings leave out spin–orbit coupling, and are between each band and the same band of the other spin at its k-point. The largest splitting found in the top 1 eV of the filled states is 0.039 eV, between −0.69 and −0.65 eV from the valence top, at a point near k = (0.2, 0, 0.29). Bands are paired in order of energy, which understates a splitting where they cross. Here k is in the reciprocal axes of the conventional cell.", "The remaining notes are on the crystal's structure and ground state.", "The magnetic order is undecided, since the lowest states are too close to rank with confidence."]}, "run_times": {"this_property": ["r²SCAN single point, 8 runs (spin-polarised): from 60 s (24 atoms, 72 k-points) to 2.2 min (48 atoms, 36 k-points) on 16 vCPUs (AMD EPYC), summing to 12 min."]}}